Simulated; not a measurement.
{"formula": "Zr4Pd2N", "space_group": "Fd-3m", "property": "phonon-limited electrical resistivity", "method": {"name": "Harmonic phonons and their coupling to the electrons by linear response in r²SCAN, without spin–orbit coupling, and then the Boltzmann equation, whose result our own script scales to the converged plasma energy", "program": "dft", "known_error": "In our tests it gave 0.35 to 1.6 times the measured resistivities of 37 compounds, and typically 0.85 times."}, "notes": ["The mesh of phonons stands for a supercell 12 Å wide. The electrons' smearing of 0.4 eV, with which the phonons were calculated, can hide a weak charge-density wave. For the sums over the Fermi surface, the phonons and their coupling were interpolated onto a much denser mesh.", "In our tests on 20 superconductors, λ in r²SCAN was typically 1.5 times the value inferred from experiment."], "caution": "Some of these results are doubtful; see the notes after them.", "structure": {"origin_choice": 2, "cell": {"a": 12.487}, "sites": [["Zr", "16c", 0, 0, 0], ["Zr", "48f", 0.4441, 0.125, 0.125], ["Pd", "32e", 0.2152, 0.2152, 0.2152], ["N", "16d", 0.5, 0.5, 0.5]], "relaxed_in": "r²SCAN", "starting_structure": "a calculated one from the Materials Project"}, "values": {"resistivity_300K_microohm_cm": 150, "resistivity_rise_300K_percent_per_K": 0.35, "resistivity_77K_microohm_cm": 29, "resistivity_of_8nm_wire_along_best_of_three_axes_300K_microohm_cm": 180, "current_weighted_mean_free_path_300K_nm": 1.9, "drude_lifetime_300K_fs": 7.4, "electronic_thermal_conductivity_by_wiedemann_franz_300K_W_per_m_K": 4.8, "plasma_energy_eV": 2.1, "root_mean_square_fermi_speed_1e6_m_per_s": 0.21, "states_of_both_spins_at_fermi_level_per_eV_per_atom": 0.63, "electron_phonon_coupling_lambda": 0.55, "transport_electron_phonon_coupling": 0.55, "phonon_energy_below_which_half_of_the_transport_coupling_lies_meV": 12, "phonon_energy_below_which_half_of_the_resistivity_at_77K_lies_meV": 9.8}, "ground_state": {"method": "r²SCAN", "program": "dft", "energy_above_hull_meV_per_atom": 0, "magnetic_order": "none"}, "notes_on_the_results": {"notes": ["In μΩ cm, the resistivity is 1207 times the transport coupling, λ_tr, over the square of the plasma energy in eV, times 0.97 for how fully 300 K excites the phonons, and times 1.02 for the rest: the current favours the states that scatter least, and the bands change within kT of the Fermi level. The rise with temperature and the value at 77 K are by Ziman's formula, which at 77 K lay 10 to 80% above the full Boltzmann equation in our tests.", "The mean free path is so short that a real crystal's resistivity would begin to saturate, below the value given. The wire is a square one along an edge of the cubic cell, whose walls scatter every electron diffusely. Wires in other directions may differ: in our two tests on cubic metals, they gave up to 7% more in NiAl, and about twice as much in ReO₃.", "The mean free path isn't scaled to the converged plasma energy, and its convergence with the mesh for the Fermi surface wasn't checked. With an eighth of the points on the mesh for the Fermi surface, the resistivity comes out within 1%, and the wire's differs by under 1%. The full mesh's density of states is within 3% of the converged one. The phonons' own mesh wasn't refined. At q = (0.5, 0.5, 0.5) in the reciprocal axes of the cell that is given, where a distortion would double the primitive cell, the phonons are merely interpolated, so an instability there could be missed."]}, "run_times": {"this_property": ["r²SCAN single point (28 atoms, 3×3×3 k-mesh): 18 s on 4 vCPUs (Intel Xeon).", "r²SCAN single point (28 atoms, 6×6×6 k-mesh): 22 s on 16 vCPUs (Intel Xeon).", "r²SCAN relaxation (28 atoms, 5×5×5 k-mesh, 2 steps): 8 s on 16 vCPUs (Intel Xeon).", "r²SCAN DFPT electron–phonon coupling with its ground state, Boltzmann resistivity and Eliashberg equations (28 atoms, 108 k-points, 4-point q-mesh, 2,048-point fine k- and q-mesh): 1.7 h on 60 vCPUs (Intel Xeon).", "Together these used 103 vCPU-hours."]}}